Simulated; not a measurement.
{"formula": "K3PbPu3S8", "space_group": "R-3m", "property": "magnetic ground state among collinear orders", "method": {"name": "r²SCAN+rVV10", "program": "dft", "known_error": "On compounds of Ce, Yb and the actinides in our tests, it told rightly whether a magnet has a net moment or is an antiferromagnet in 29 of 41, and gave moments to 30 of 43 that have no magnetic order."}, "notes": ["The moments are spins alone, and a site's is that within a sphere whose radius is about 0.4 of its atom's shortest bond.", "A label such as S2 counts that element's sites, in the structure's order.", "The values with spin–orbit coupling rest on a further run, with no atom moved and the spins started along c. All the others leave it out. A small change in an actinide's spin doesn't show that the coupling matters little.", "The polarisation is averaged over about 0.1 eV.", "A partly filled 5f shell has several states in r²SCAN, and a calculation can end in one that is up to 0.1 eV per atom above the lowest, with another gap and another ranking of the magnetic orders.", "The moments on plutonium are the spins alone, without the orbital moment, which opposes the spin and is usually as large or larger. The real moments on plutonium, and their order, may be quite different, or they may vanish. With five 5f electrons plutonium's real moment is about 1 μB at most, and with six it is zero, so a larger spin here doesn't mean a larger real moment.", "The fillings of the 5f orbitals in these states weren't compared, so some of the difference between them may not be a coupling of the spins.", "r²SCAN+rVV10 can give a metal moments that are too large, or that the real one lacks, and can choose the wrong order."], "caution": "Some of these results are doubtful; see the notes after them.", "values": {"magnetic_order": "ferrimagnetic", "kind_of_order_is_decided_in_this_method": false, "net_moment_μB_per_formula_unit": 4.55, "magnetisation_T": 0.13, "site_moments_μB": {"Pu": [4.3, -4.16], "S2": [0.01, -0.1]}, "spin_polarisation_at_fermi_level_percent": 17, "with_spin_orbit": {"sizes_of_spin_moments_μB": {"Pu": {"from": 3.97, "to": 4.09}}, "net_spin_moment_μB_per_formula_unit": 4.35}, "without_it_on_the_same_k_points": {"sizes_of_spin_moments_μB": {"Pu": {"from": 4.16, "to": 4.3}}, "net_spin_moment_μB_per_formula_unit": 4.55}, "list_of_orders": [{"order": "the ground state's order (spins opposed in 2/3 of the Pu–Pu pairs at 4.10 Å, 2/3 at 7.10 Å and 2/3 at 7.57 Å)", "energy_meV_per_magnetic_atom": -19.2}, {"order": "spins opposed in 2/3 of the Pu–Pu pairs at 4.10 Å, 2/3 at 7.10 Å and 1/3 at 7.57 Å", "energy_meV_per_magnetic_atom": -19.1}, {"order": "spins opposed in 2/3 of the Pu–Pu pairs at 4.10 Å, 1/3 at 7.10 Å and 1/3 at 7.57 Å", "energy_meV_per_magnetic_atom": -5.3}, {"order": "parallel spins", "energy_meV_per_magnetic_atom": 0}]}, "structure": {"cell": {"a": 8.201, "c": 21.528}, "sites": [["K", "9d", 0.5, 0, 0.5], ["Pb", "3a", 0, 0, 0], ["Pu", "9e", 0.5, 0, 0], ["S", "6c", 0, 0, 0.2655], ["S", "18h", 0.1549, 0.8451, 0.5985]], "relaxed_in": "r²SCAN+rVV10", "starting_structure": "a calculated one from the Alexandria database"}, "ground_state": {"method": "r²SCAN+rVV10", "program": "dft", "energy_above_hull_meV_per_atom": 44}, "notes_on_the_results": {"notes": ["By their coarse meshes of k-points, the list's energies can be several meV off.", "The magnetic order is undecided, since the lowest states are too close to rank with confidence. One of them has opposed spins and no net moment, and the values are for another. Spins are opposed in 2/3 of the Pu–Pu pairs at 4.10 Å.", "This is the lowest state found from five collinear starts. The list's distances and energies, per Pu, are from rougher runs with fewer k-points, on the structure relaxed from parallel spins. With the two compared states relaxed and with the full k-points, this state lies 28 meV per Pu below parallel spins. The list leaves out further states, from +0.2 up.", "In its magnetic order, a distortion shifts atoms by up to 0.01 Å, which is averaged out in the structure that is given.", "It isn't a half-metal: the minority spin has a gap of 0.40 eV, but the bands that touch have opposite spins. r²SCAN puts the filled 5f levels of plutonium too high and the empty ones too low, which can close a gap, and then makes its magnetic order and spin polarisation unreliable."]}}